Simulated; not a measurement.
{"formula": "Tl2VF6", "space_group": "C2/m", "property": "refractive index and optical absorption", "method": {"name": "r²SCAN+U by independent particles, moved to HSE06's gap, without excitons, local fields, phonons or spin–orbit coupling", "program": "dft", "known_error": "We have no test on magnets, and in our tests on 54 other crystals with direct gaps over 1.2 eV, it missed the refractive index measured below the gap by 3% on average."}, "notes": ["The onsets share the error of HSE06's gap. In our tests on 44 magnetic insulators of 3d metals, HSE06 missed the measured gap, mostly an edge of absorption, by 0.7 eV on average, and was usually too wide.", "Coordinates of k are in the reciprocal axes of the conventional cell.", "The remaining notes are on the crystal's structure and ground state.", "In our tests on five chlorides and bromides, the gap in r²SCAN with a U was up to 1.5 eV too narrow. We have tested no fluoride, whose gap may be several eV too narrow.", "r²SCAN+U can choose the wrong magnetic order, or give one to a crystal that really has none.", "A U can give moments to a compound with one d electron that really has none, as it does the metal SrVO₃, and VO₂, whose ions really pair."], "caution": "Some of these results are doubtful; see the notes after them.", "structure": {"cell": {"a": 10.049, "b": 5.974, "c": 4.767, "beta": 90}, "sites": [["Tl", "4i", 0.3379, 0, 0.6977], ["V", "2a", 0, 0, 0], ["F", "4i", 0.1429, 0, 0.2314], ["F", "8j", 0.084, 0.2261, 0.7923]], "relaxed_in": "r²SCAN+U (U = 1 eV on V)", "starting_structure": "a calculated one from the Open Quantum Materials Database"}, "values": {"refractive_index_at_long_wavelengths": 1.78, "electronic_permittivity": 3.18, "refractive_index_at_589_nm": 1.82, "refractive_index_at_589_nm_by_polarisation": {"at 14° from c": 1.79, "along b": 1.81, "at 14° from a": 1.84}, "birefringence_at_long_wavelengths": 0.048, "birefringence_at_589_nm": 0.051, "abbe_number": 33, "onset_of_direct_absorption_at_1_per_μm_eV": 3.24, "onset_above_band_gap_eV": 0.19, "onset_of_direct_absorption_at_10_per_μm_eV": 4.77, "direct_absorption_at_589_nm_per_μm": 0, "efficiency_of_an_ideal_solar_cell_0.5_μm_thick_by_direct_absorption_percent": 0.9}, "ground_state": {"method": "r²SCAN+U", "program": "dft", "energy_above_hull_meV_per_atom": 0, "magnetic_order": "ferromagnetic", "kind_of_order_is_decided_in_this_method": false}, "notes_on_the_results": {"notes": ["Every transition is moved up by 1.75 eV, which makes the least direct gap 3.12 eV, as in HSE06. The band gap in HSE06 is 3.05 eV, and without phonons nothing is absorbed between the two.", "The transition across r²SCAN+U's least direct gap, at the zone-boundary point k = (1, 0, 0.5), is forbidden or nearly so: its Kane energy 2|p|²/m is under 0.01 eV. No transition at that point up to 3.0 eV higher has a mean Kane energy of 1 eV.", "Some polarisation reaches 1 per μm at 3.21 eV, and each has done so by 4.55 eV. But they don't all reach it at once until 4.70 eV.", "Up to 10 eV, the mean ε₂, smoothed by 0.1 eV, has peaks of 0.86 at 4.9 eV, 0.68 at 5.6 eV, 4.0 at 7.8 eV and 5.6 at 9.0 eV.", "Sunlight (AM1.5G) offers 1.6 mA/cm² above the band gap of 3.05 eV, of which a film 500 nm thick on a mirror, with no reflection at its front, absorbs 0.3 by direct transitions. With only the radiative loss of a perfect absorber with that gap, a film's efficiency would be 0.9%. That is as uncertain as the absorption near the edge.", "The shift exceeds the gap that it corrects, so the strength of the absorption near the edge is uncertain. Where that absorption is strong, the index is uncertain too, even at long wavelengths. In a magnet one shift for all transitions is crude, and those within an ion's own shell, which colour many such crystals, are missing. If p, d or f levels of Tl form a band edge, spin–orbit coupling mixes them, which can brighten a weak or forbidden transition, though not one that parity forbids, and can shrink the spread between polarisations.", "The remaining notes are on the crystal's structure and ground state.", "The magnetic order is undecided, since the lowest states are too close to rank with confidence.", "The gap depends on the order: in r²SCAN+U and on the same k-points, another state, with opposed spins and no net moment, has a gap that is 0.10 eV wider."]}, "run_times": {"this_property": ["HSE06 single point with band energies (9 atoms, 50 k-points, bands at 4 k-points, spin-polarised): 29 s on 16 vCPUs (Intel Xeon).", "r²SCAN+U single point with independent-particle optics (9 atoms, 256 k-points, 64-point k-mesh for the optics, 76 bands, k·p interpolation between the k-points, spin-polarised): 32 s on 16 vCPUs (Intel Xeon).", "r²SCAN+U single point with independent-particle optics (9 atoms, 256 k-points, 1 k-point for the optics, 18 empty bands, spin-polarised): 11 s on 16 vCPUs (AMD EPYC).", "Together these used 19 vCPU-minutes."]}}